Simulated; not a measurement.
{"formula": "Hf4ZnIn2", "space_group": "Cmmm", "property": "optical response and colour of a metal", "method": {"name": "r²SCAN", "program": "dft", "known_error": "In our tests on 21 metals, its reflectance near 633 nm missed the measured one by 4 percentage points in the median, but by 19 to 28 in copper, TiN and AuAl₂, and in an earlier test by 38 in VN."}, "notes": ["The spectrum is that of independent particles, without local fields or spin–orbit coupling. The free electrons' damping isn't calculated, but taken as 0.1 eV. The transitions between bands are smeared by 0.1 eV, and their lifetimes, which would smooth peaks and dips, are left out.", "A reflectance is a flat surface's at normal incidence, and the colour is that of its mirror reflection in daylight. They and ε are means over polarisations. The film is free-standing and has that mean ε, and the sunlight is AM1.5G. The sphere is far smaller than the wavelength, and a value for a range is a mean over photon energy. The dip is the lowest clear local minimum from 390 to 750 nm, and its place is only rough.", "The lowest plasmon is taken as the first energy at which ε₁ rises through zero with an ε₂ under 2, or under 5 if that zero is sharp. The strongest peak of energy loss can lie far higher. Over 8 eV ε₁ often grazes zero, so the plasmon can be many eV wide, and another zero could have counted. Its energy hasn't been tested against measurement."], "structure": {"cell": {"a": 3.164, "b": 29.895, "c": 3.189}, "sites": [["Hf", "4i", 0, 0.1308, 0], ["Hf", "4j", 0, 0.4399, 0.5], ["Zn", "2a", 0, 0, 0], ["In", "4j", 0, 0.2935, 0.5]], "relaxed_in": "r²SCAN", "starting_structure": "a calculated one from the Alexandria database"}, "values": {"unscreened_plasma_energy_of_free_electrons_eV": 3.64, "least_unscreened_plasma_energy_over_polarisations_eV": 1.93, "polarisation_of_plasmon_and_onset": "along c", "lowest_plasmon_eV": 14.9, "interband_onset_eV": null, "reflectance_percent": {"450 nm": 57, "550 nm": 56, "633 nm": 54, "650 nm": 53}, "permittivity_at_633_nm": {"ε1": 5.5, "ε2": 24}, "dip_in_reflectance": {"wavelength_nm": 650, "reflectance_percent": 53}, "interband_ε2": {"0.5 eV": 48, "0.75 eV": 32, "1 eV": 30, "1.25 eV": 33, "1.5 eV": 27, "2 eV": 24, "3 eV": 20, "5 eV": 8.8}, "colour_CIELAB": {"L*": 79, "a*": -1, "b*": -2, "C*": 2}, "sunlight_absorbed_by_an_opaque_piece_percent": 42, "daylight_through_a_10_nm_film_percent": 17, "width_of_hyperbolic_range_eV": 0.0, "absorption_of_a_small_sphere_in_water_um2_per_um3": {"400 to 700 nm": 11, "700 to 1350 nm": 4.6}, "mean_interband_ε2_from_800_to_2500_nm": 32}, "ground_state": {"method": "r²SCAN", "program": "dft", "energy_above_hull_meV_per_atom": 69, "magnetic_order": "none"}, "notes_on_the_results": {"notes": ["The free electrons' plasma energy is 3.64 eV (3.8 along a, 1.9 along b and 4.6 along c). The plasmon is given for light polarised along c, where the crystal conducts best. That polarisation's ε₁ first rises through zero at 1.07 eV, but with an ε₂ of 29 that is too damped to count as a plasmon. The lowest zero that is sharp, or has little loss, is the plasmon at 14.90 eV.", "For light polarised along c, the ε₂ of the transitions between bands is already over 1 at 0.3 eV, the lowest energy that is looked at, so no onset is given. A clear window, in which it stays under 1 just above the plasmon, is looked for only where the plasmon lies under 5 eV.", "At 633 nm, by axis, ε is 11 + 29i along a, 0.66 + 27i along b and 4.8 + 17i along c. Depending on the polarisation, it reflects 56% along a, 58% along b and 47% along c, a contrast of 11 points.", "The absorption of a small sphere of it in water has no strong, clear peak between 0.5 and 5 eV, but rises to 64 μm² per μm³ by 5 eV. The sphere's plasmon needs ε₁ near −3.5 and a small ε₂.", "From 0.3 eV, the lowest energy that is looked at, to 1.06 eV, ε₁ is negative for one polarisation and positive for another, and that is the widest of several such stretches. But to count as hyperbolic it has to be larger in size than ε₂ in both, and no such range is 0.05 eV wide. Within that stretch it comes nearest at 0.67 eV, where ε is −14 + 31i along a, 21 + 52i along b and −34 + 27i along c."]}, "run_times": {"this_property": ["r²SCAN single point with independent-particle optics (7 atoms, 630 k-points, 137 bands, k·p interpolation between the k-points): 3.4 min on 4 vCPUs (Intel Xeon)."]}}